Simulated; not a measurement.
{"material": "Na(110) on OsB₂(110) (ruthenium diboride structure)", "family": "metal films on borides", "design": {"metal": "Na(110)", "substrate": "OsB2(110)"}, "interface": "Na(110) on OsB₂(110) (ruthenium diboride structure)", "metal_structure": "bcc", "model": "A clean film on a clean face, at 0 K. It is strained to a common cell with at least six of its atoms to a layer, and never to a smaller one or a multiple of that, even where the two lattices match, so it usually meets the face at many different sites. The work of adhesion is the work to part them, or twice the metal's surface energy if that is less. The contact angle follows from it by the Young–Dupré equation.", "method": "r²SCAN+rVV10 with PAW at 450 eV, in the DFT code. The learned potential PET-MAD searched for the face's reconstruction and the film's placing, and DFT relaxed the lowest that it found, with the ceramic's lower half held and the film's outer layers rigid. There is no dipole correction. Each material's crystal and surface energy, and an insulator's band edges, were calculated once beforehand, and aren't among this design's timed runs.", "check_against_measurements": {"summary": "The work of adhesion was compared with published wetting, mostly read at second hand (Samsonov 1973, Passerone 2006 and 2007, and others). Nearly all is of liquid drops, whose works were divided by 0.78, the median ratio of the liquids' measured tensions to the calculated surface energies. On 18 pairs, changes were 1.21 J/m² off, against 1.36 for predicting none. All 18 were calculated to wet fully, though 13 were measured at over 90°, perhaps on oxidised faces. Each value is then twice the metal's surface energy, whatever the substrate. With one disputed pair, Cu on TiB₂, the method is no better than predicting no change. The height is unchecked. Those pairs are all on TiB₂, ZrB₂ and HfB₂, so the other borides are unchecked, as are films of Sb, Bi and compounds.", "properties": {"work of adhesion": {"bar": "missed, with an error in a change of 1.21 J/m² where at most 0.45 was allowed, and 55% of signs right where 80% were needed", "least_change_taken_as_resolved": "1.3 J/m²"}}}, "caution": "Some of these results are doubtful; see the notes after them.", "work_of_adhesion_J_per_m2": 0.53, "work_to_part_J_per_m2": 1.87, "work_to_part_before_sides_relax_J_per_m2": 2.02, "work_to_part_by_PET_MAD_J_per_m2": 1.33, "given_back_as_sides_relax_J_per_m2": {"film": 0.11, "ceramic": 0.03}, "contact_angle_degrees": 0, "metal_surface_energy_J_per_m2": 0.26, "ceramic_surface_energy_mean_of_both_faces_J_per_m2": 2.48, "first_layer_above_highest_ceramic_atom_angstrom": 2.05, "first_layer_to_nearest_ceramic_atom": {"Na–B": {"least_angstrom": 2.7, "mean_angstrom": 2.77, "film_atoms": 9, "film_atoms_near_the_least": 9, "near_means_within_angstrom": 0.35}, "Na–Os": {"least_angstrom": 3.0, "mean_angstrom": 3.1, "film_atoms": 9, "film_atoms_near_the_least": 9, "near_means_within_angstrom": 0.35}}, "in_the_top_angstrom_of_a_cell_of_the_bare_face": "4 B and 2 Os", "area_angstrom2": 111.7, "film_principal_strains": [0.0283, -0.037], "angle_as_laid_between_film_shortest_in_plane_bond_and_face_shortest_repeat_degrees": 30.0, "k_mesh": [4, 2, 1], "crystals": ["OsB₂ is indexed in Pmmn, with a = 2.871 Å, b = 4.674 Å, c = 4.071 Å, as DFT relaxed it. It started from the Crystallography Open Database's entry 1510804, which PET-MAD relaxed first."], "structure_relaxed_by_PET_MAD": {"cell_angstrom": [[-5.485, 4.071, 0.0], [-10.97, -12.214, 0.0], [0.0, 0.0, 30.54]], "elements": ["B", "B", "B", "B", "B", "B", "B", "B", "B", "B", "Os", "Os", "Os", "Os", "Os", "Os", "Os", "Os", "Os", "Os", "B", "B", "B", "B", "B", "B", "B", "B", "B", "B", "B", "B", "B", "B", "B", "B", "B", "B", "B", "B", "Os", "Os", "Os", "Os", "Os", "Os", "Os", "Os", "Os", "Os", "B", "B", "B", "B", "B", "B", "B", "B", "B", "B", "B", "B", "B", "B", "B", "B", "B", "B", "B", "B", "Os", "Os", "Os", "Os", "Os", "Os", "Os", "Os", "Os", "Os", "B", "B", "B", "B", "B", "B", "B", "B", "B", "B", "B", "B", "B", "B", "B", "B", "B", "B", "B", "B", "Os", "Os", "Os", "Os", "Os", "Os", "Os", "Os", "Os", "Os", "B", "B", "B", "B", "B", "B", "B", "B", "B", "B", "Na", "Na", "Na", "Na", "Na", "Na", "Na", "Na", "Na", "Na", "Na", "Na", "Na", "Na", "Na", "Na", "Na", "Na", "Na", "Na", "Na", "Na", "Na", "Na", "Na", "Na", "Na", "Na", "Na", "Na", "Na", "Na", "Na", "Na", "Na", "Na"], "positions_angstrom": [[-12.681, -6.668, 5.5], [-7.196, -2.596, 5.5], [-7.196, -6.668, 5.5], [-12.681, -10.739, 5.5], [-7.196, 1.475, 5.5], [-9.938, -9.619, 5.5], [-9.938, -1.476, 5.5], [-9.938, -5.548, 5.5], [-4.453, 2.595, 5.5], [-4.453, -1.476, 5.5], [-8.029, -8.766, 5.966], [-8.029, -0.624, 5.966], [-8.029, -4.695, 5.966], [-13.514, -8.766, 5.966], [-2.544, -0.624, 5.966], [-10.771, -11.592, 5.967], [-10.771, -3.449, 5.967], [-10.771, -7.52, 5.967], [-5.286, 0.622, 5.967], [-5.286, -3.449, 5.967], [-11.544, -5.528, 6.246], [-6.059, -1.456, 6.246], [-6.059, -5.528, 6.246], [-11.544, -9.599, 6.246], [-6.059, 2.615, 6.246], [-14.287, -6.688, 6.247], [-8.802, -2.616, 6.247], [-8.802, -6.688, 6.247], [-3.316, 1.455, 6.247], [-3.316, -2.616, 6.247], [-11.175, -6.666, 7.864], [-5.69, -2.594, 7.864], [-11.175, -2.594, 7.864], [-11.175, -10.737, 7.864], [-5.69, 1.477, 7.864], [-13.918, -5.548, 7.864], [-8.433, -1.477, 7.864], [-8.433, -5.548, 7.864], [-13.918, -9.62, 7.864], [-2.948, -1.477, 7.864], [-11.948, -4.693, 8.377], [-6.463, -0.621, 8.377], [-6.463, -4.693, 8.377], [-11.948, -8.764, 8.377], [-0.978, -0.621, 8.377], [-14.69, -7.521, 8.376], [-9.205, -3.449, 8.376], [-9.205, -7.521, 8.376], [-3.72, 0.622, 8.376], [-3.72, -3.449, 8.376], [-9.979, -9.614, 8.829], [-9.979, -1.471, 8.829], [-9.979, -5.542, 8.829], [-4.494, 2.6, 8.829], [-4.494, -1.471, 8.829], [-12.722, -6.672, 8.829], [-7.237, -2.6, 8.829], [-7.237, -6.672, 8.829], [-12.722, -10.743, 8.829], [-7.237, 1.471, 8.829], [-9.651, -10.736, 10.334], [-9.65, -2.594, 10.334], [-9.65, -6.665, 10.334], [-4.166, 1.478, 10.334], [-4.167, -2.594, 10.331], [-12.393, -5.544, 10.336], [-6.909, -1.474, 10.334], [-6.907, -5.544, 10.334], [-12.394, -9.615, 10.336], [-1.423, -1.473, 10.333], [-10.433, -8.77, 10.797], [-4.947, -4.699, 10.797], [-10.43, -4.699, 10.798], [-4.949, 3.444, 10.799], [-4.948, -0.628, 10.794], [-13.178, -7.514, 10.798], [-7.693, -3.444, 10.797], [-7.691, -7.513, 10.797], [-2.206, 0.629, 10.799], [-7.693, 0.628, 10.792], [-13.948, -5.544, 11.279], [-8.463, -1.472, 11.279], [-8.462, -5.545, 11.28], [-13.949, -9.614, 11.283], [-2.979, -1.476, 11.273], [-11.206, -6.666, 11.279], [-5.721, -2.595, 11.279], [-11.204, -2.594, 11.279], [-11.206, -10.738, 11.281], [-5.721, 1.473, 11.283], [-13.569, -6.686, 12.871], [-8.08, -2.613, 12.868], [-8.077, -6.685, 12.872], [-2.601, 1.457, 12.874], [-2.604, -2.616, 12.868], [-10.826, -9.598, 12.865], [-5.334, -5.524, 12.867], [-10.821, -5.527, 12.866], [-5.341, 2.614, 12.87], [-5.338, -1.45, 12.868], [-8.857, -8.768, 13.226], [-8.85, -0.62, 13.208], [-8.852, -4.697, 13.224], [-14.349, -8.77, 13.23], [-3.377, -0.615, 13.198], [-11.607, -7.515, 13.225], [-6.116, -3.442, 13.224], [-11.602, -3.448, 13.213], [-11.606, -11.589, 13.227], [-6.131, 0.628, 13.212], [-12.427, -5.518, 13.634], [-6.943, -1.442, 13.629], [-6.933, -5.518, 13.638], [-12.432, -9.591, 13.634], [-1.476, -1.455, 13.614], [-9.692, -10.761, 13.632], [-9.688, -2.611, 13.635], [-9.683, -6.695, 13.637], [-4.21, 1.444, 13.639], [-4.195, -2.617, 13.64], [-16.18, -5.068, 15.715], [-13.478, -7.014, 15.731], [-16.095, -1.102, 15.714], [-18.87, -7.063, 15.73], [-16.294, -9.382, 15.735], [-21.333, -12.82, 15.787], [-21.602, -9.097, 15.709], [-24.223, -15.214, 15.758], [-24.379, -11.161, 15.743], [-18.559, -4.074, 19.062], [-14.902, -4.34, 19.058], [-11.391, -4.886, 19.132], [-20.513, -7.145, 19.083], [-16.709, -7.509, 18.994], [-22.331, -10.325, 19.092], [-18.705, -10.721, 18.621], [-24.121, -13.39, 19.002], [-20.502, -13.988, 19.099], [-17.48, -5.617, 22.064], [-13.824, -6.069, 22.064], [-15.652, -2.45, 22.064], [-19.309, -8.783, 22.064], [-15.652, -9.236, 22.064], [-21.137, -11.95, 22.064], [-22.966, -8.331, 22.064], [-22.966, -15.116, 22.064], [-24.794, -11.498, 22.064], [-18.395, -3.807, 25.04], [-14.738, -4.26, 25.04], [-11.081, -4.712, 25.04], [-20.223, -6.974, 25.04], [-16.566, -7.426, 25.04], [-22.051, -10.14, 25.04], [-18.395, -10.593, 25.04], [-23.88, -13.307, 25.04], [-20.223, -13.759, 25.04]]}, "structure_relaxed_by_DFT": {"cell_angstrom": [[-5.485, 4.071, 0.0], [-10.97, -12.214, 0.0], [0.0, 0.0, 30.54]], "elements": ["B", "B", "B", "B", "B", "B", "B", "B", "B", "B", "Os", "Os", "Os", "Os", "Os", "Os", "Os", "Os", "Os", "Os", "B", "B", "B", "B", "B", "B", "B", "B", "B", "B", "B", "B", "B", "B", "B", "B", "B", "B", "B", "B", "Os", "Os", "Os", "Os", "Os", "Os", "Os", "Os", "Os", "Os", "B", "B", "B", "B", "B", "B", "B", "B", "B", "B", "B", "B", "B", "B", "B", "B", "B", "B", "B", "B", "Os", "Os", "Os", "Os", "Os", "Os", "Os", "Os", "Os", "Os", "B", "B", "B", "B", "B", "B", "B", "B", "B", "B", "B", "B", "B", "B", "B", "B", "B", "B", "B", "B", "Os", "Os", "Os", "Os", "Os", "Os", "Os", "Os", "Os", "Os", "B", "B", "B", "B", "B", "B", "B", "B", "B", "B", "Na", "Na", "Na", "Na", "Na", "Na", "Na", "Na", "Na", "Na", "Na", "Na", "Na", "Na", "Na", "Na", "Na", "Na", "Na", "Na", "Na", "Na", "Na", "Na", "Na", "Na", "Na", "Na", "Na", "Na", "Na", "Na", "Na", "Na", "Na", "Na"], "positions_angstrom": [[-12.681, -6.668, 5.5], [-7.196, -2.596, 5.5], [-7.196, -6.668, 5.5], [-12.681, -10.739, 5.5], [-7.196, 1.475, 5.5], [-9.938, -9.619, 5.5], [-9.938, -1.476, 5.5], [-9.938, -5.548, 5.5], [-4.453, 2.595, 5.5], [-4.453, -1.476, 5.5], [-8.029, -8.766, 5.966], [-8.029, -0.624, 5.966], [-8.029, -4.695, 5.966], [-13.514, -8.766, 5.966], [-2.544, -0.624, 5.966], [-10.771, -11.592, 5.967], [-10.771, -3.449, 5.967], [-10.771, -7.52, 5.967], [-5.286, 0.622, 5.967], [-5.286, -3.449, 5.967], [-11.544, -5.528, 6.246], [-6.059, -1.456, 6.246], [-6.059, -5.528, 6.246], [-11.544, -9.599, 6.246], [-6.059, 2.615, 6.246], [-14.287, -6.688, 6.247], [-8.802, -2.616, 6.247], [-8.802, -6.688, 6.247], [-3.316, 1.455, 6.247], [-3.316, -2.616, 6.247], [-11.175, -6.666, 7.864], [-5.69, -2.594, 7.864], [-11.175, -2.594, 7.864], [-11.175, -10.737, 7.864], [-5.69, 1.477, 7.864], [-13.918, -5.548, 7.864], [-8.433, -1.477, 7.864], [-8.433, -5.548, 7.864], [-13.918, -9.62, 7.864], [-2.948, -1.477, 7.864], [-11.948, -4.693, 8.377], [-6.463, -0.621, 8.377], [-6.463, -4.693, 8.377], [-11.948, -8.764, 8.377], [-0.978, -0.621, 8.377], [-14.69, -7.521, 8.376], [-9.205, -3.449, 8.376], [-9.205, -7.521, 8.376], [-3.72, 0.622, 8.376], [-3.72, -3.449, 8.376], [-9.979, -9.614, 8.829], [-9.979, -1.471, 8.829], [-9.979, -5.542, 8.829], [-4.494, 2.6, 8.829], [-4.494, -1.471, 8.829], [-12.722, -6.672, 8.829], [-7.237, -2.6, 8.829], [-7.237, -6.672, 8.829], [-12.722, -10.743, 8.829], [-7.237, 1.471, 8.829], [-9.656, -10.735, 10.326], [-9.653, -2.592, 10.324], [-9.654, -6.663, 10.325], [-4.172, 1.479, 10.325], [-4.168, -2.592, 10.325], [-12.397, -5.552, 10.325], [-6.912, -1.482, 10.324], [-6.91, -5.553, 10.325], [-12.398, -9.622, 10.324], [-1.428, -1.482, 10.325], [-10.438, -8.76, 10.787], [-4.951, -4.69, 10.786], [-10.436, -4.69, 10.787], [-4.956, 3.453, 10.788], [-4.954, -0.62, 10.778], [-13.182, -7.524, 10.787], [-7.696, -3.456, 10.785], [-7.697, -7.525, 10.786], [-2.212, 0.618, 10.784], [-7.698, 0.617, 10.781], [-13.951, -5.55, 11.283], [-8.466, -1.479, 11.281], [-8.464, -5.551, 11.285], [-13.954, -9.621, 11.284], [-2.982, -1.48, 11.281], [-11.208, -6.663, 11.283], [-5.722, -2.592, 11.28], [-11.206, -2.591, 11.282], [-11.21, -10.735, 11.283], [-5.724, 1.474, 11.284], [-13.605, -6.685, 12.864], [-8.114, -2.623, 12.861], [-8.11, -6.686, 12.87], [-2.64, 1.46, 12.86], [-2.639, -2.615, 12.894], [-10.865, -9.595, 12.861], [-5.364, -5.524, 12.872], [-10.856, -5.525, 12.864], [-5.38, 2.617, 12.868], [-5.372, -1.452, 12.856], [-8.889, -8.778, 13.216], [-8.866, -0.635, 13.199], [-8.879, -4.707, 13.216], [-14.378, -8.776, 13.214], [-3.41, -0.628, 13.199], [-11.63, -7.502, 13.216], [-6.134, -3.43, 13.215], [-11.622, -3.431, 13.211], [-11.634, -11.575, 13.219], [-6.153, 0.642, 13.206], [-12.45, -5.538, 13.659], [-6.966, -1.473, 13.647], [-6.953, -5.539, 13.668], [-12.459, -9.61, 13.658], [-1.498, -1.471, 13.652], [-9.716, -10.741, 13.657], [-9.703, -2.593, 13.675], [-9.705, -6.674, 13.664], [-4.232, 1.469, 13.665], [-4.222, -2.59, 13.673], [-16.183, -5.039, 15.721], [-13.47, -7.104, 15.718], [-16.118, -1.003, 15.712], [-18.881, -7.157, 15.727], [-16.261, -9.302, 15.733], [-21.407, -12.894, 15.758], [-21.675, -9.046, 15.715], [-24.307, -15.277, 15.735], [-24.373, -11.209, 15.734], [-18.637, -4.079, 19.055], [-14.955, -4.39, 19.046], [-11.403, -4.92, 19.101], [-20.55, -7.155, 19.063], [-16.801, -7.548, 19.017], [-22.345, -10.35, 19.088], [-18.725, -10.771, 18.526], [-24.158, -13.434, 18.986], [-20.51, -14.004, 19.1], [-17.475, -5.631, 22.039], [-13.818, -6.084, 22.039], [-15.647, -2.465, 22.039], [-19.303, -8.798, 22.039], [-15.647, -9.25, 22.039], [-21.132, -11.964, 22.039], [-22.96, -8.346, 22.039], [-22.96, -15.131, 22.039], [-24.788, -11.512, 22.039], [-18.389, -3.822, 25.015], [-14.732, -4.274, 25.015], [-11.076, -4.726, 25.015], [-20.218, -6.988, 25.015], [-16.561, -7.441, 25.015], [-22.046, -10.155, 25.015], [-18.389, -10.607, 25.015], [-23.874, -13.322, 25.015], [-20.218, -13.774, 25.015]]}, "work_of_adhesion_is_capped": "The calculated work to part is larger than the metal's own work of cohesion, so the work of adhesion is the latter. The work to part is the interface's, and a margin of under about 0.1 J/m² doesn't settle which would break first.", "notes_on_the_results": {"warnings": ["The first layer's atoms have moved sideways against one another by 1.2 Å in rms, so that layer has turned or rearranged under the rest of the film, and the results are for that structure. In PET-MAD this placing takes 1.33 J/m² to part, against a median of 1.33 for all 16.", "Relaxed from where they part, the two sides would give 1.95 J/m². The work to part is less, since a side lies lower when it's relaxed as it was first made."]}, "run_times": ["search of a film's placings with PET-MAD (156 atoms): 160 s on 16 vCPUs (AMD EPYC).", "r²SCAN+rVV10 relaxation of a slab, 5 runs (36 to 156 atoms): 20 to 412 s each on 16 vCPUs (AMD EPYC)."]}